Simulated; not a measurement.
{"film": "RhAl", "face": "RhAl(110)", "precursor": "RhF6", "co_reactants": ["Al(CH3CH(CH2)CH3)3"], "abbreviations": {"CH3CH(CH2)CH3": "isobutyl, C4H9"}, "about": "A calculated cycle of thermal atomic layer deposition (ALD), in growth on one face of the film itself, so it says nothing of nucleation on another material. Its values are calculated, and use a measurement only where they say so. The precursor and the process may never have been tried, and volatility wasn't calculated. * marks an adsorbed species, (g) a gas and (s) a solid. Formulas show which atoms are joined, and no multiple bonds.", "caveat": "In rev-vdW-DF2's tests of this slab with Cl, CO and an adatom, a finer k-mesh than the energies' moved an energy of adsorption by up to 0.04 eV (2.3%), a wider cell (where the site was the same) by 0.009 eV (0.5%), and more held layers by 0.06 eV (3.7%), where the percentages are of those energies' mean size.", "series": ["Thermal ALD on RhAl(110) with Al(CH3CH(CH2)CH3)3, in which the metal's precursor changes", "Thermal ALD on RhAl(110) from RhF6, in which the co-reactant changes", "Thermal ALD from RhF6 and Al(CH3CH(CH2)CH3)3, in which the film or its face changes"], "conditions": "RhF6 at 10 Pa for 2 s, then Al(CH3CH(CH2)CH3)3 at 100 Pa for 10 s, each followed by 5 s in vacuum.", "method": {"slab": "The slab was cut from the crystal at rev-vdW-DF2's lattice (a = 2.990 Å), and is 6.4 Å thick, with its lowest 50% of atoms held and Al and Rh outermost. In rev-vdW-DF2 it had the lowest surface energy of 8 endings of 5 low-index faces that aren't polar, each in its smallest cell, at chemical potentials midway between those of the film's equilibria with its two neighbouring solids.", "dft": "Plane-wave PAW DFT in our DFT code. Each adsorbed fragment and each step was calculated alone on a slab about 11 to 14 Å wide. Learned potentials proposed poses and paths, and rev-vdW-DF2 gave the structures and the adsorbates' harmonic vibrations. r²SCAN+rVV10, optB88-vdW and RPBE are single points on those. optB88-vdW is close kin to rev-vdW-DF2, so their agreement shows little. RPBE has no dispersion, and can leave a molecule unbound on those structures, which acts as a false barrier to its landing, so its kinetics means little for bulky precursors.", "network": "The steps were listed by rule: the loss of each ligand, the scissions of small fragments, chosen transfers of H and of ligands, and the ways to volatile products. A step outside that list may be faster. A metal complex or silane that any of our cycles doses is taken only in the pose in which it lands, even where a step makes it on the face. Some have a form that is lower by 0.2 to about 2 eV, so such a step can be far too slow. A larger ligand breaks down only by the one or two routes that a rough search with the learned potential PET-MAD found easiest, and takes H in one order. That choice matters: for one Ru precursor, adding other cycles' carbon fragments cut the growth 7 to 600 times, and the precursor's own deposition thousands of times. The co-reactant by itself runs on all this cycle's steps, which depend on the precursor's ligands, so its own deposit, and whether growth counts as self-limited, can differ greatly between cycles on one face.", "rates": "Harmonic transition-state theory, on the adsorbates' own modes less a saddle's lowest, with those under 50 cm⁻¹ raised to that, and ideal gases with their full entropy. There's no tunnelling, and equivalent paths count once. Diffusion and a molecule's landing in its adsorbed state are assumed to have no barrier. An atom joins or leaves a solid, with no barrier, as a bare adatom. On a flat face a lone one usually lies well above the solid, so the last ligand may leave more easily at a real step or island. A metal atom can also do so with one of the face's O, as at a kink, and in a further run with one halogen. Either can give etching, which may or may not be real. Where DFT's layers of a compound film's own elements, or of Al or Zn, gather into islands, atoms also pass straight between those and the solids, which can speed etching as well as growth, though a step's values are a lone adatom's. Other atoms first have to leave theirs.", "simulation": "Our own mean-field rate equations, with 15 sites a nm² and nothing fitted to measurements, ran from the clean face for up to 100 cycles. Residues can go on building up for thousands, so even a growth that isn't marked as still changing may later fall, or stop. By-products never return, one with a metal, Si or B but no C or H leaves no faster than its vapour pressure in that functional allows (where it isn't also a reactant, and the calculated solids and 100 Pa of O2 can make it up; RPBE's is often many powers of ten above the others', and can give false etching), and the face keeps its structure. In a cycle, residues stay on top and block the face, and a solid that their chemical potentials favour is only noted. The precursor was also run by itself, on the steps that all its cycles on this face share, and once more with its metal's carbides, nitrides, oxides and phosphides free to grow and one atomic layer of the film within reach. Any carbon of its own can also become graphite, with no barrier, in a third such run, and in no other. In those three its own O, and its N except on a nitride, are crowded as its other fragments are. No other solid has a surface of its own, so the model can miss the growth of an oxide that ends a real window. The cycles ended sooner only where they repeated exactly, or were very slow to integrate. Any others are marked as still changing if their deposit varied by over 5% plus 0.005 atoms a nm² in the last 30, unless they swing. A swing's mean can depend on the time steps. The metal and each calculated compound of the film's two elements can grow, with no barrier to nucleation or to mixing, though a bare metal atom reaches a compound only through its pure solid, and one atomic layer of the earlier film can react in each cycle, or in the whole of a reactant's run by itself. Many windows rest on that depth. Bare foreign adatoms that are under 1e-20 a site name no solid, unless the face also holds islands of them, or bare carbon chains.", "crowding": "A fragment's binding weakens as in DFT's layers of it, or of one with the same two or more atoms other than H, and steeply beyond the densest, which a small cell can make too sharp for a large ligand. Any other, and NH3, is raised by the layer's spreading pressure times its van der Waals footprint, and if it's volatile by at most its binding. Any attraction in DFT's layers is left out, unless single atoms gather into islands. A gas with a calculated vapour pressure counts as volatile above 1e-4 Pa, a sharp switch that can itself start or stop the growth. Only this cycle's own layers lend their curves, so another cycle on this face may crowd the same fragment differently. A molecule that may lie on top of the layer takes almost no room, so one that evaporates slowly can pile up past a layer. A metal complex's saddle is raised as its reactants are, and any other by the mean of its two sides. There are no hydrogen bonds between unlike species, so NH3 and H2O are hindered too much. In 5678 of our rev-vdW-DF2 calculations of a fragment or a saddle in a layer of another, made after this rule was chosen, the mean rise was 0.52 eV, and 0.80 eV by this rule, whose mean error was 0.50 eV (77% of the rises' mean size). 40% of those layers were of O, CO, Cl or F, and 75% on pure metals. A full layer can jam, since a step's products need their whole size in it, which can give a false lack of growth. Growth can be very sensitive to those sizes: making one residue 7% smaller cut one cycle's a hundredfold, and giving fragments that differ only in H their own sizes, in place of one, moved some onsets by over 200 K, in several functionals alike. The model also assumes that H crowds only H, that bare metal atoms crowd only each other, that a co-reactant's own O, N, halogen, Si, B, Al or Zn species crowd only each other (but for O beside a halide or oxide precursor), and that all the rest crowd each other. In DFT's layers those groups do crowd each other. The assumption stands in for a real layer's defects and for reactions on top of it, so the groups' amounts can add up to more than a real face holds. One further run has a single group. Where a layer was calculated in two cells, and its lone fragment binds more strongly in the wider one than in the narrower, that gain is left out, as is any smaller repulsion."}, "checks_against_measurements": ["This model missed our pass mark against published processes (70% of each outcome right, and temperatures within 50 K, better than guessing their median and 75% in order). So did an earlier version, whose cases guided its changes. It ran at its own doses, on flat faces, and is fitted to no case, but wasn't built blind to any. Growth counted, self-limited or not, at any temperature that the paper tried, unless one foreign solid stayed favoured. The figures are rev-vdW-DF2's. Its new cases are too few for a pass. Of 6 processes that grew the metal, it grew it in 3, but all of those are just old cases with one more dose. In 6 that grew an oxide or a nitride, it grew no metal, but nothing else either. For 7 precursors, its temperatures of decomposition were a mean 219 K from the published ones (42% of the absolute temperature; +162 K with its sign), or 120 K (23%; +40 K) if their carbon can become graphite, against 85 K for guessing their median. Many of the published ones are only upper bounds, and one is disputed. On the old cases, which are no test of the changes, it grew the metal in 19 of the 24 that did (RPBE in 4, and rev-vdW-DF2 in 2 if every adsorbate crowds every other), and wrongly in 3 of the 11 that didn't. It was off by 78 K (16%; +58 K) in 18 lowest reported temperatures of growth, against 47 K for guessing, and by 267 K (50%; +255 K) in 8 of decomposition, or 126 K (24%; +37 K) with graphite, against 86 K. Temperatures outside 50 to 650 °C count as those ends, and without graphite 9 of the 15 precursors didn't decompose below 650 °C. Most of the processes that grew the metal burn the ligands of Ru, Rh or Ir, and none confirms the model's growth from a chloride, or of a silicide or an aluminide.", "Against the tabulated enthalpies of 26 whole reactions of 12 precursors (halides, carbonyls and RuO₄), for each molecule of precursor, the mean absolute error was 1.57 eV (47% of the mean size) in rev-vdW-DF2, 1.59 (47%) in r²SCAN+rVV10, 1.94 (57%) in optB88-vdW and 1.76 (52%) in RPBE. Every one was too far uphill in every method, so the methods' spread doesn't show this error. VASP repeated three of them in all but RPBE, and was a further 0.05 to 0.36 eV uphill (2% to 13% of the error). In rev-vdW-DF2, 93 differences between them of over 0.3 eV (5.1 on average) were 15% off, and 95% had the right sign. So rev-vdW-DF2 missed our pass mark (0.5 eV and 15%). For 3 that burn two precursors' ligands, the mean absolute error was 5.53 eV (8.9% of the mean size) in rev-vdW-DF2, 4.46 (7.1%) in r²SCAN+rVV10, 5.67 (9.1%) in optB88-vdW and 4.88 (7.8%) in RPBE. So rev-vdW-DF2 missed our pass mark (the same).", "Against 15 barriers of small molecules on Ru, Rh, Ir and NiAl, derived from measurements (three are those of functionals that match molecular beams, one of them RPBE), the mean absolute error was 0.41 eV (46% of the mean size) in rev-vdW-DF2, 0.50 (55%) in r²SCAN+rVV10, 0.35 (39%) in optB88-vdW and 0.16 (18%) in RPBE. On average rev-vdW-DF2 put the 7 from the gas 0.56 eV (77%) too low, the 5 splittings on the surface 0.29 eV (31%) too low and the 3 recombinations 0.28 eV (22%) too high. In rev-vdW-DF2, 29 differences between them of over 0.2 eV (0.87 on average) were 58% off, and 86% had the right sign. So rev-vdW-DF2 missed our pass mark (0.2 eV and 25%, with differences under 50% off and 85% right in sign). RPBE met it. Trends between faces are barely tested. No measured case had a halogen, a precursor or a large ligand, or was on Mo or a silicide.", "Against 9 binding energies of H, O and small molecules on Ru, Rh and Ir, derived from measurements, the mean absolute error was 0.33 eV (29% of the mean size) in rev-vdW-DF2, 0.49 (43%) in r²SCAN+rVV10, 0.33 (29%) in optB88-vdW and 0.29 (25%) in RPBE. In rev-vdW-DF2, all of them were too strong. RPBE's error is mostly that of NH₃ and two alkanes, which it binds too weakly or not at all. In rev-vdW-DF2, 7 differences between them of over 0.2 eV (0.61 on average) were 25% off, and 100% had the right sign. So rev-vdW-DF2 missed our pass mark (0.2 eV and 25%, with differences under 50% off and 85% right in sign). Trends between faces are barely tested. No measured case had a halogen, a precursor or a large ligand, or was on Mo or a compound."], "this_network": {"fragments": 60, "steps": {"with a saddle": 72, "with no saddle on their lowest proposed path": 5, "with an estimated top": 8, "dropped, since a fragment of theirs falls apart by itself": 2}, "layers": 11}, "how_steps_are_given": "Each functional's list is the reaction energy and the barrier (electronic, in eV), and log10 of the rate constant per second at 200, 300 and 400 °C. All are for the bare face, and count from reactants that lie apart, so crowding changes them. A rate is the constant times each reactant's coverage, and a landing's is for one site at its dose's pressure. The bonds and the prefactor are rev-vdW-DF2's, and the prefactor goes with the electronic barrier at 300 °C. The lists of fastest steps rank only scissions, chosen transfers and desorption, and not additions or most other reverse steps, which may be faster.", "cycle": {"simulation": "rev-vdW-DF2's at 400 °C", "outcome": "no growth of RhAl, with solid C favoured; the co-reactant by itself, from the clean face, goes on depositing its own metal", "route": "A closed route for one unit of film, which doesn't run at any useful rate. It's pieced together from the commonest steps in any of that simulation's cycles, with a preference for taking up a co-reactant and for ordinary by-products.", "net": {"reaction": "3 Al(CH3CH(CH2)CH3)3(g) + RhF6(g) → RhAl(s) + 2 AlF3(g) + 9 CH3C(CH2)CH3(g) + 9/2 H2(g)", "electronic energy, and free energy at 200, 300 and 400 °C with each gas at 1 bar, in eV": {"rev-vdW-DF2": [-10.64, -20.13, -21.82, -23.52], "r²SCAN+rVV10": [-10.19, -19.67, -21.37, -23.06], "optB88-vdW": [-10.54, -20.02, -21.72, -23.42], "RPBE": [-12.37, -21.86, -23.55, -25.25]}, "agreement": "The functionals agree on the sign at 300 °C, where they differ by up to 2.18 eV, or 10% of its mean size.", "by_other_methods": {"about": "Enthalpy at 298 K, partly from measurement. The gases and the solid's free atoms are in each method, in Gaussians, with rev-vdW-DF2's vibrations. The atoms condense by their elements' measured enthalpies of sublimation (CRC Handbook, 2000), and a compound forms from its elements in rev-vdW-DF2. It has no spin–orbit coupling, whose lowering of a heavy atom would put deposition further downhill. No rate or simulation uses it. Against the tabulated enthalpies of 12 reductions of gaseous halides and oxides by H₂, the mean absolute error was 0.46 eV (20% of the mean size) in ωB97M-V, 0.55 (23%) in ωB97M(2) and 0.35 (15%) in CCSD(T). So ωB97M-V missed our pass mark (0.5 eV and 15%). On the 26 reactions by which the slabs' methods were checked, the mean absolute error was 0.72 eV (21% of the mean size) in ωB97M-V, 0.85 (25%) in ωB97M(2) and 0.32 (9.4%) in CCSD(T). On the 3 that burn ligands, the mean absolute error was 1.68 eV (2.7% of the mean size) in ωB97M-V, 1.68 (2.7%) in ωB97M(2) and 0.32 (2.1%) in CCSD(T) (on the 1 that gave a value). No scored case had Rh or Ir.", "enthalpy_at_25_°C_eV": {"CCSD(T)": -15.05, "ωB97M-V": -14.11, "ωB97M(2)": -13.36}}}, "doses": [{"dose": "RhF6", "sum": "RhF6(g) → Rh(s) + 6 F*", "steps": [{"step": "RhF6(g) → RhF6*", "rev-vdW-DF2": [-5.4, 0.0, 3.7, 3.7, 3.7], "r²SCAN+rVV10": [-6.0, 0.0, 3.7, 3.7, 3.7], "optB88-vdW": [-5.74, 0.0, 3.7, 3.7, 3.7], "RPBE": [-4.34, 0.0, 3.7, 3.7, 3.7]}, {"step": "RhF6* → RhF5* + F*", "note": "Its lowest proposed path had no saddle. Any further barrier is the height of a pose on that path over the lowest one.", "rev-vdW-DF2": [-3.31, 0.0, 13.0, 13.1, 13.1], "r²SCAN+rVV10": [-3.48, 0.0, 13.0, 13.1, 13.1], "optB88-vdW": [-3.47, 0.0, 13.0, 13.1, 13.1], "RPBE": [-3.27, 0.0, 13.0, 13.1, 13.1], "log10_prefactor": 13.1}, {"step": "RhF5* → RhF4* + F*", "rev-vdW-DF2": [-1.76, 0.02, 12.4, 12.4, 12.5], "r²SCAN+rVV10": [-1.57, 0.08, 11.7, 11.8, 12.0], "optB88-vdW": [-1.79, 0.02, 12.3, 12.4, 12.4], "RPBE": [-1.5, 0.04, 12.2, 12.2, 12.3], "bonds_at_the_saddle": "Rh–F 2.70 Å", "log10_prefactor": 12.6}, {"step": "RhF4* → RhF3* + F*", "note": "In DFT further bonds parted beyond its top.", "rev-vdW-DF2": [9.1, 10.2, 10.9], "r²SCAN+rVV10": [0.67, 0.67, 7.4, 8.7, 9.7], "optB88-vdW": [0.63, 0.63, 7.8, 9.0, 9.9], "RPBE": [0.25, 0.25, 11.9, 12.3, 12.6], "bonds_at_the_saddle": "Rh–F 3.02 Å", "log10_prefactor": 14.6}, {"step": "RhF3* → RhF2* + F*", "rev-vdW-DF2": [-0.9, 7.5, 8.4, 9.1], "r²SCAN+rVV10": [-0.85, 0.3, 9.7, 10.2, 10.6], "optB88-vdW": [-0.99, 0.45, 8.2, 9.0, 9.5], "RPBE": [-0.88, 0.59, 6.6, 7.7, 8.5], "bonds_at_the_saddle": "Rh–F 2.15 Å", "log10_prefactor": 12.9}, {"step": "RhF2* → RhF* + F*", "note": "In DFT further bonds parted beyond its top.", "rev-vdW-DF2": [0.16, 0.46, 8.6, 9.5, 10.1], "r²SCAN+rVV10": [0.25, 0.61, 7.0, 8.2, 8.9], "optB88-vdW": [0.19, 0.39, 9.4, 10.1, 10.6], "RPBE": [-0.01, 0.42, 9.1, 9.9, 10.4], "bonds_at_the_saddle": "Rh–F 2.41 Å", "log10_prefactor": 13.5}, {"step": "RhF* → Rh* + F*", "rev-vdW-DF2": [-0.54, 0.41, 8.3, 9.0, 9.6], "r²SCAN+rVV10": [-0.56, 0.35, 8.9, 9.5, 10.0], "optB88-vdW": [-0.63, 0.38, 8.6, 9.3, 9.8], "RPBE": [-0.52, 0.5, 7.3, 8.2, 8.9], "bonds_at_the_saddle": "Rh–F 2.50 Å", "log10_prefactor": 12.6}, {"step": "Rh* → Rh(s)", "reaction_energy_eV": {"rev-vdW-DF2": -1.04, "r²SCAN+rVV10": -1.07, "optB88-vdW": -0.93, "RPBE": -0.76}}]}, {"dose": "Al(CH3CH(CH2)CH3)3", "sum": "Rh(s) + 3 Al(CH3CH(CH2)CH3)3(g) + 6 F* → RhAl(s) + 2 AlF3(g) + 9 CH3C(CH2)CH3(g) + 9/2 H2(g)", "steps": [{"step": "Al(CH3CH(CH2)CH3)3(g) → Al(CH3CH(CH2)CH3)3*", "times": "3", "rev-vdW-DF2": [-1.73, 0.0, 4.8, 4.7, 4.7], "r²SCAN+rVV10": [-2.06, 0.0, 4.8, 4.7, 4.7], "optB88-vdW": [-1.77, 0.0, 4.8, 4.7, 4.7], "RPBE": [0.54, 0.54, -6.9, -5.9, -5.1]}, {"step": "Al(CH3CH(CH2)CH3)3* → Al(CH3CH(CH2)CH3)2* + CH3CH(CH2)CH3*", "times": "3", "note": "Its lowest proposed path had no saddle. Any further barrier is the height of a pose on that path over the lowest one.", "rev-vdW-DF2": [-0.66, 0.0, 13.0, 13.1, 13.1], "r²SCAN+rVV10": [-0.63, 0.0, 13.0, 13.1, 13.1], "optB88-vdW": [-0.67, 0.0, 13.0, 13.1, 13.1], "RPBE": [-0.79, 0.0, 13.0, 13.1, 13.1], "log10_prefactor": 13.1}, {"step": "Al(CH3CH(CH2)CH3)2* → Al(CH3CH(CH2)CH3)* + CH3CH(CH2)CH3*", "times": "3", "rev-vdW-DF2": [0.01, 0.39, 8.2, 9.0, 9.5], "r²SCAN+rVV10": [0.01, 0.38, 8.4, 9.1, 9.6], "optB88-vdW": [0.12, 0.46, 7.5, 8.4, 9.0], "RPBE": [-0.33, 0.3, 9.2, 9.8, 10.2], "bonds_at_the_saddle": "Al–C 2.69 Å", "log10_prefactor": 12.4}, {"step": "Al(CH3CH(CH2)CH3)* → Al* + CH3CH(CH2)CH3*", "times": "3", "rev-vdW-DF2": [0.83, 1.38, -2.0, 0.5, 2.2], "r²SCAN+rVV10": [0.92, 1.47, -3.0, -0.3, 1.5], "optB88-vdW": [0.89, 1.41, -2.3, 0.2, 2.0], "RPBE": [1.3, 1.87, -7.1, -3.8, -1.4], "bonds_at_the_saddle": "Al–C 2.64 Å", "log10_prefactor": 12.6}, {"step": "CH3CH(CH2)CH3* → CH3C(CH2)CH3* + H*", "times": "9", "rev-vdW-DF2": [-0.41, 0.45, 8.9, 9.6, 10.0], "r²SCAN+rVV10": [-0.52, 0.41, 9.3, 9.9, 10.3], "optB88-vdW": [-0.32, 0.54, 7.9, 8.7, 9.3], "RPBE": [-0.17, 0.62, 7.1, 8.1, 8.8], "bonds_at_the_saddle": "C–H 1.39 Å", "log10_prefactor": 13.5}, {"step": "CH3C(CH2)CH3* → CH3C(CH2)CH3(g)", "times": "9", "rev-vdW-DF2": [0.93, 0.93, 8.1, 9.6, 10.7], "r²SCAN+rVV10": [1.1, 1.1, 6.3, 8.1, 9.5], "optB88-vdW": [0.89, 0.89, 8.5, 10.0, 11.0], "RPBE": [-0.1, 0.0, 13.0, 13.1, 13.1], "log10_prefactor": 17.8}, {"step": "Rh(s) + Al* → RhAl(s)", "reaction_energy_eV": {"rev-vdW-DF2": -1.54, "r²SCAN+rVV10": -1.76, "optB88-vdW": -1.51, "RPBE": -1.76}}, {"step": "Al* + F* → AlF*", "times": "2", "rev-vdW-DF2": [-1.41, 0.15, 10.7, 11.0, 11.2], "r²SCAN+rVV10": [-1.53, 0.31, 9.0, 9.6, 10.0], "optB88-vdW": [-1.36, 0.13, 10.9, 11.1, 11.3], "RPBE": [-1.56, 0.17, 10.5, 10.8, 11.0], "bonds_at_the_saddle": "Al–F 2.39 Å", "log10_prefactor": 12.3}, {"step": "AlF* + F* → AlF2*", "times": "2", "rev-vdW-DF2": [-0.68, 0.17, 10.5, 10.8, 11.0], "r²SCAN+rVV10": [-0.71, 0.27, 9.4, 9.9, 10.3], "optB88-vdW": [-0.68, 0.15, 10.7, 10.9, 11.1], "RPBE": [-0.6, 0.19, 10.2, 10.6, 10.8], "bonds_at_the_saddle": "Al–F 2.54 Å", "log10_prefactor": 12.3}, {"step": "AlF2* + F* → AlF3*", "times": "2", "rev-vdW-DF2": [-0.57, 0.09, 11.2, 11.4, 11.5], "r²SCAN+rVV10": [-0.64, 0.08, 11.2, 11.4, 11.5], "optB88-vdW": [-0.59, 0.08, 11.3, 11.4, 11.5], "RPBE": [-0.5, 0.12, 10.8, 11.1, 11.2], "bonds_at_the_saddle": "Al–F 3.06 Å", "log10_prefactor": 12.1}, {"step": "AlF3* → AlF3(g)", "times": "2", "rev-vdW-DF2": [2.02, 2.02, -4.0, -0.4, 2.1], "r²SCAN+rVV10": [2.29, 2.29, -6.8, -2.8, 0.1], "optB88-vdW": [2.1, 2.1, -4.8, -1.1, 1.5], "RPBE": [1.35, 1.35, 3.2, 5.5, 7.1], "log10_prefactor": 17.4}, {"step": "2 H* → H2*", "times": "9/2", "rev-vdW-DF2": [0.47, 0.48, 7.8, 8.9, 9.7], "r²SCAN+rVV10": [0.49, 0.49, 7.6, 8.8, 9.6], "optB88-vdW": [0.45, 0.48, 8.0, 9.1, 9.9], "RPBE": [0.43, 0.45, 8.3, 9.3, 10.0], "bonds_at_the_saddle": "H–H 1.18 Å", "log10_prefactor": 13.2}, {"step": "H2* → H2(g)", "times": "9/2", "rev-vdW-DF2": [0.52, 0.52, 9.4, 10.3, 10.9], "r²SCAN+rVV10": [0.71, 0.71, 7.3, 8.5, 9.4], "optB88-vdW": [0.41, 0.41, 10.5, 11.2, 11.6], "RPBE": [0.3, 0.3, 11.7, 12.1, 12.5], "log10_prefactor": 14.8}]}]}, "competing_reactions": {"fastest_steps_of_each_reactant_and_ligand": {"RhF6*": [{"step": "Al(CH3CH(CH2)CH3)2* + RhF6* → Al(CH3CH(CH2)CH3)2F* + RhF5*", "note": "In DFT further bonds parted beyond its top.", "rev-vdW-DF2": [-3.92, 0.0, 13.0, 13.1, 13.1], "r²SCAN+rVV10": [-4.13, 0.0, 13.0, 13.1, 13.1], "optB88-vdW": [-4.08, 0.0, 13.0, 13.1, 13.1], "RPBE": [-3.77, 0.0, 13.0, 13.1, 13.1], "bonds_at_the_saddle": "Rh–F 2.67 Å, Al–F 3.02 Å", "log10_prefactor": 13.1}, {"step": "Al(CH3CH(CH2)CH3)3* + RhF6* → Al(CH3CH(CH2)CH3)3F* + RhF5*", "note": "Its lowest proposed path had no saddle. Any further barrier is the height of a pose on that path over the lowest one. In DFT further bonds parted beyond its top.", "rev-vdW-DF2": [-3.89, 0.0, 13.0, 13.1, 13.1], "r²SCAN+rVV10": [-4.12, 0.0, 13.0, 13.1, 13.1], "optB88-vdW": [-4.2, 0.0, 13.0, 13.1, 13.1], "RPBE": [-3.89, 0.0, 13.0, 13.1, 13.1], "log10_prefactor": 13.1}, {"step": "RhF6* → RhF5* + F*", "values": "as above"}, {"step": "RhF6* → RhF6(g)", "rev-vdW-DF2": [5.4, 5.4, -41.4, -31.5, -24.6], "r²SCAN+rVV10": [6.0, 6.0, -47.8, -36.8, -29.1], "optB88-vdW": [5.74, 5.74, -45.1, -34.6, -27.2], "RPBE": [4.34, 4.34, -30.2, -22.3, -16.7], "log10_prefactor": 15.9}], "Al(CH3CH(CH2)CH3)3*": [{"step": "Al(CH3CH(CH2)CH3)3* → Al(CH3CH(CH2)CH3)2* + CH3CH(CH2)CH3*", "values": "as above"}, {"step": "Al(CH3CH(CH2)CH3)3* + RhF6* → Al(CH3CH(CH2)CH3)3F* + RhF5*", "values": "as above"}, {"step": "Al(CH3CH(CH2)CH3)3* → Al(CH3CH(CH2)CH3)3(g)", "rev-vdW-DF2": [1.73, 1.73, 0.5, 3.8, 6.0], "r²SCAN+rVV10": [2.06, 2.06, -3.0, 0.8, 3.5], "optB88-vdW": [1.77, 1.77, 0.0, 3.4, 5.7], "RPBE": [-0.54, 0.0, 13.0, 13.1, 13.1], "log10_prefactor": 18.9}], "CH3CH(CH2)CH3*": [{"step": "CH3CH(CH2)CH3* → CH3C(CH2)CH3* + H*", "values": "as above"}]}, "the_precursor_alone": {"about": "One dose and purge of the precursor on the clean face at 400 °C, in rev-vdW-DF2's simulation.", "gases_given_off_less_taken_up_per_nm2": {"RhF6(g)": -17, "RhF5(g)": 12, "RhF4(g)": 3.1, "AlF(g)": 0.78, "AlF3(g)": 0.56}, "left_on_each_nm2": {"F*": 15, "AlF3*": 4.8, "Rh*": 0.52}, "doubt": "For its gases to leave at 400 °C, the model's crowding has to weaken their binding: RhF5's by at least 4.8 eV and RhF4's by at least 3.9 eV. On a real face they may stay, or react in another way.", "one_of_its_routes": "RhF6(g) → RhF5(g) + F*", "steps": [{"step": "RhF6(g) → RhF6*", "values": "as above"}, {"step": "RhF6* → RhF5* + F*", "values": "as above"}, {"step": "RhF5* → RhF5(g)", "rev-vdW-DF2": [7.18, 7.18, -59.2, -46.0, -36.8], "r²SCAN+rVV10": [7.86, 7.86, -66.5, -52.0, -41.9], "optB88-vdW": [7.57, 7.57, -63.4, -49.5, -39.7], "RPBE": [6.04, 6.04, -47.0, -36.0, -28.2], "log10_prefactor": 17.1}]}, "by_thermodynamics": {"about": "Each reactant's most favourable overall reaction by itself or with the film, whatever its rate, among the calculated solids and this network's gases, by rev-vdW-DF2's free energy at 300 °C.", "RhF6": {"reaction": "2 RhAl(s) + RhF6(g) → 2 AlF3(s) + 3 Rh(s)", "electronic energy, and free energy at 200, 300 and 400 °C with each gas at 1 bar, in eV": {"rev-vdW-DF2": [-16.15, -14.95, -14.73, -14.5], "r²SCAN+rVV10": [-17.1, -15.91, -15.68, -15.45], "optB88-vdW": [-16.87, -15.68, -15.45, -15.22], "RPBE": [-13.9, -12.7, -12.48, -12.25]}, "agreement": "The functionals agree on the sign at 300 °C, where they differ by up to 3.20 eV, or 22% of its mean size."}, "Al(CH3CH(CH2)CH3)3": {"reaction": "Al(CH3CH(CH2)CH3)3(g) → 1/4 Al4C3(s) + 9/2 C(s) + 27/4 CH4(g)", "electronic energy, and free energy at 200, 300 and 400 °C with each gas at 1 bar, in eV": {"rev-vdW-DF2": [-2.94, -6.81, -7.52, -8.21], "r²SCAN+rVV10": [-3.08, -6.95, -7.65, -8.34], "optB88-vdW": [-2.96, -6.83, -7.54, -8.23], "RPBE": [-3.07, -6.94, -7.64, -8.34]}, "agreement": "The functionals agree on the sign at 300 °C, where they differ by up to 0.13 eV, or 2% of its mean size."}}, "decomposition_in_the_gas": {"method": "Single points in Gaussian bases in our DFT code, on PBE0-D3(BJ) structures, for the single steps that a search with the learned potential OrbMol-v2 found likeliest. Saddles have transition-state theory's rates, and bonds that break without one a ceiling, from rejoining at every collision. The rates are for 10 Pa of the vapour in 100 Pa of N2, and are forward ones alone, so less is lost where the products rejoin. Surfaces, chains and routes of several steps aren't counted, and can be far faster. Against 5 measured rates of silanes' and aluminium alkyls' eliminations at high pressure, the rates were off by a mean factor of 18.1 in ωB97M-V, 19.8 in PBE0-D3(BJ) and 86.0 in r²SCAN-D4. As free-energy barriers, in ωB97M-V, 8 differences between them of over 0.2 eV (0.68 on average) were 29% off, and 100% had the right sign. So ωB97M-V missed our pass mark (tenfold, with differences under 50% off and 85% right in sign). No transition metal's rate was checked, nor the slowing at low pressure. These rates aren't in the simulation.", "RhF6": {"fastest_at_400_°C": "RhF6 → RhF5 + F", "doubts": ["The total lacks RhF6 → RhF4 + F2, which has no rate but may be faster."], "log10 of a ceiling on the calculated channels' forward rate per second at 200, 300 and 400 °C": {"ωB97M-V": [-1.2, 1.2, 2.8], "PBE0-D3(BJ)": [-3.8, -0.8, 1.2], "r²SCAN-D4": [-11.2, -6.3, -3.1], "ωB97M(2)": [-4.0, -0.9, 1.1], "CCSD(T)": [-1.9, 0.7, 2.3]}}, "Al(CH3CH(CH2)CH3)3": {"fastest_at_400_°C": "Al(CH3CH(CH2)CH3)3 → AlH(CH3CH(CH2)CH3)2 + CH3C(CH2)CH3", "doubts": ["Some of these results are doubtful; see the notes after them."], "log10 of the calculated channels' forward rate per second at 200, 300 and 400 °C": {"ωB97M-V": [1.4, 3.6, 5.1], "PBE0-D3(BJ)": [2.2, 4.3, 5.7], "r²SCAN-D4": [3.6, 5.4, 6.4], "ωB97M(2)": [1.1, 3.3, 4.9], "CCSD(T)": [1.1, 3.3, 4.9]}, "notes_on_the_results": {"doubts": ["This molecule is one of the check's. At 140 °C and high pressure, ωB97M-V's rate for single molecules is 280 times too fast."]}}}}, "simulated_growth": {"about": "Simulated every 25 °C. Growth is the metal's atoms a nm² in the last cycle, and counts from 0.15. It's unlimited, as in chemical vapour deposition, if it's over 30 or if a dose of the precursor by itself still deposits over a quarter as much after 200 to 1,900 s of it, on the shared steps, which lack any traps or routes that this cycle's add. That deposit may then still be changing, by tenfold or more. What one reactant deposits otherwise is named at about that share, and etching is a net loss of the metal. Such rates assume an endless supply of gas. Self-limited growth needn't be saturated, since the cycle may clear the residues that stop a reactant by itself. A window is where growth is self-limited, the metal's share of the deposit is within 9 at.% of the film's, the precursor doesn't go on depositing with its residues, and no foreign solid is named. One is named only if it's favoured at the end of every dose (in unlimited growth, of the precursor's), among the elements and the incomplete set of compounds, nearly all binary, that were calculated. The face also has to hold over one atom a nm² of each of its foreign elements, even if only in whole ligands, so a solid may be favoured within a window too. Of several, the one that gains most for each of its atoms is named, though another may be more stable. Where the cycles swing, and no solid passes that test in all of them, one that passes it in over half of them is named. All four functionals put every checked deposition from a halide, a carbonyl or RuO4 too far uphill, by about half of its enthalpy's mean size, so a lack of growth, or etching, may be false even where they agree.", "doubt": "That rate is an upper bound, and the pressure can be several powers of ten off, so any etching, onset or end of growth there is unsure. Near or below the simulated amounts of F*, DFT's layers rebuild the face or react, so their saturation is unsure, and a real face may go on reacting.", "rev-vdW-DF2": {"outcomes": {"50 °C": "no growth of RhAl, with solid AlF3 favoured", "75 °C": "no growth of RhAl, with solid C favoured", "100 °C": "no growth of RhAl, with solid AlF3 favoured", "125 to 175 °C": "no growth of RhAl, with solid C favoured", "200 to 275 °C": "no growth of RhAl, with solid C favoured; the co-reactant by itself, from the clean face, goes on depositing its own metal", "300 to 325 °C": "no growth of RhAl, with solid AlF3 favoured; the co-reactant by itself, from the clean face, goes on depositing its own metal", "350 °C": "no growth of RhAl, with solid RhF3 favoured; the co-reactant by itself, from the clean face, goes on depositing its own metal", "375 to 400 °C": "no growth of RhAl, with solid C favoured; the co-reactant by itself, from the clean face, goes on depositing its own metal", "425 °C": "the cycles deposit an excess of the co-reactant's metal, off the film's composition, with solid C favoured; a dose converts or removes nearly all of the main solid within reach, so the amounts may depend on that assumed depth; the co-reactant by itself, from the clean face, goes on depositing its own metal", "475 to 650 °C": "the cycles deposit an excess of the co-reactant's metal, off the film's composition, with solid C favoured; a dose converts or removes nearly all of the main solid within reach, so the amounts may depend on that assumed depth; the co-reactant by itself, from the clean face, goes on depositing its own metal"}, "°C": [100, 150, 200, 250, 300, 350, 400], "Rh in a cycle": [0, 0, 0, 0, 0, 0, 0], "Al in a cycle": [0, 0, 0.0081, 0, 0, 0, 0], "Rh from the precursor alone": [0, 0, 0, 0, 0, 0, 0], "atoms from Al(CH3CH(CH2)CH3)3 alone, in one dose after a long exposure of the clean face": [0, 0, 0.36, 7.9, 94, 460, 1500], "where_the_film_loses_almost_only_Al,_which_can't_last": "325 °C", "at_400_°C_where_the_cycles_give_no_growth": {"left_on_each_nm2": {"F*": 14, "C2*": 1.3, "Al(CH3CH(CH2)CH3)3F*": 1.3, "Rh*": 0.53}}}, "r²SCAN+rVV10": {"outcomes": {"50 to 75 °C": "no growth of RhAl, with solid AlF3 favoured", "100 to 150 °C": "no growth of RhAl, with solid C favoured", "175 °C": "no growth of RhAl, with solid AlF3 favoured", "200 °C": "no growth of RhAl, with solid C favoured", "225 to 400 °C": "no growth of RhAl, with solid C favoured; the co-reactant by itself, from the clean face, goes on depositing its own metal", "425 to 475 °C": "no growth of RhAl, with solid AlF3 favoured; the co-reactant by itself, from the clean face, goes on depositing its own metal", "500 °C": "no growth of RhAl, with solid RhF3 favoured; the co-reactant by itself, from the clean face, goes on depositing its own metal", "525 °C": "no growth of RhAl, with solid C favoured; the co-reactant by itself, from the clean face, goes on depositing its own metal", "550 to 650 °C": "the cycles deposit an excess of the co-reactant's metal, off the film's composition, with solid C favoured; a dose converts or removes nearly all of the main solid within reach, so the amounts may depend on that assumed depth; the co-reactant by itself, from the clean face, goes on depositing its own metal"}, "°C": [100, 150, 200, 250, 300, 350, 400], "Rh in a cycle": [0, 0, 0, 0, 0, 0, 0], "Al in a cycle": [0, 0, 0, 0, 0.0092, 0, 0], "Rh from the precursor alone": [0, 0, 0, 0, 0, 0, 0], "atoms from Al(CH3CH(CH2)CH3)3 alone, in one dose after a long exposure of the clean face": [0, 0, 0, 1.0, 15, 150, 830], "where_the_film_loses_almost_only_Al,_which_can't_last": "450 to 475 °C", "where_the_layer_swings_from_cycle_to_cycle_so_that_the_last_ones'_mean_is_given": "600 °C", "at_400_°C_where_the_cycles_give_no_growth": {"left_on_each_nm2": {"F*": 12, "AlF3*": 5.0, "C2*": 3.0, "Rh*": 0.47}}}, "optB88-vdW": {"outcomes": {"50 to 175 °C": "no growth of RhAl, with solid AlF3 favoured", "200 to 350 °C": "no growth of RhAl, with solid AlF3 favoured; the co-reactant by itself, from the clean face, goes on depositing its own metal", "375 to 400 °C": "no growth of RhAl, with solid RhF3 favoured; the co-reactant by itself, from the clean face, goes on depositing its own metal", "425 to 450 °C": "no growth of RhAl, with solid C favoured; the co-reactant by itself, from the clean face, goes on depositing its own metal", "475 to 650 °C": "the cycles deposit an excess of the co-reactant's metal, off the film's composition, with solid C favoured; a dose converts or removes nearly all of the main solid within reach, so the amounts may depend on that assumed depth; the co-reactant by itself, from the clean face, goes on depositing its own metal"}, "°C": [100, 150, 200, 250, 300, 350, 400], "Rh in a cycle": [0, 0, 0, 0, 0, 0, 0], "Al in a cycle": [0, 0, 0, 0, 0, -0.036, 0], "Rh from the precursor alone": [0, 0, 0, 0, 0, 0, 0], "atoms from Al(CH3CH(CH2)CH3)3 alone, in one dose after a long exposure of the clean face": [0, 0, 0.17, 3.9, 51, 270, 850], "still_changing_in_the_last_cycle": "175 and 375 °C", "where_the_film_loses_almost_only_Al,_which_can't_last": "325 to 350 °C", "where_the_layer_swings_from_cycle_to_cycle_so_that_the_last_ones'_mean_is_given": "500 °C", "at_400_°C_where_the_cycles_give_no_growth": {"left_on_each_nm2": {"F*": 16, "Al(CH3CH(CH2)CH3)3F*": 1.0, "AlF3*": 0.88, "Rh*": 0.67}}}, "RPBE": {"outcomes": {"50 to 350 °C": "no growth of RhAl, with solid AlF3 favoured", "375 to 450 °C": "no growth of RhAl, with solid RhF3 favoured", "475 to 650 °C": "no growth of RhAl"}, "°C": [100, 150, 200, 250, 300, 350, 400], "Rh in a cycle": [0, 0, 0, 0, 0, 0, 0], "Al in a cycle": [0, 0, 0, -0.029, 0, 0, 0], "Rh from the precursor alone": [0, 0, 0, 0, 0, 0, 0], "still_changing_in_the_last_cycle": "275 °C", "where_the_film_loses_almost_only_Al,_which_can't_last": "250 °C", "at_400_°C_where_the_cycles_give_no_growth": {"left_on_each_nm2": {"F*": 16, "Rh*": 1.9}}}, "rev-vdW-DF2, if every adsorbate crowds every other": {"50 to 500 °C": "no growth of RhAl, with solid AlF3 favoured", "525 °C": "no growth of RhAl, with solid RhF3 favoured", "550 to 650 °C": "no growth of RhAl"}, "rev-vdW-DF2, if a metal atom can join or leave the film with one halogen, as at a kink": {"50 °C": "no growth of RhAl, with solid AlF3 favoured", "75 °C": "no growth of RhAl, with solid C favoured", "100 °C": "no growth of RhAl, with solid AlF3 favoured", "125 to 175 °C": "no growth of RhAl, with solid C favoured", "200 to 275 °C": "no growth of RhAl, with solid C favoured; the co-reactant by itself, from the clean face, goes on depositing its own metal", "300 to 325 °C": "no growth of RhAl, with solid AlF3 favoured; the co-reactant by itself, from the clean face, goes on depositing its own metal", "350 °C": "no growth of RhAl, with solid RhF3 favoured; the co-reactant by itself, from the clean face, goes on depositing its own metal", "375 to 400 °C": "no growth of RhAl, with solid C favoured; the co-reactant by itself, from the clean face, goes on depositing its own metal", "425 °C": "the cycles deposit an excess of the co-reactant's metal, off the film's composition, with solid C favoured; a dose converts or removes nearly all of the main solid within reach, so the amounts may depend on that assumed depth; the co-reactant by itself, from the clean face, goes on depositing its own metal", "450 °C": "no growth of RhAl, with solid C favoured; the co-reactant by itself, from the clean face, goes on depositing its own metal", "475 to 650 °C": "the cycles deposit an excess of the co-reactant's metal, off the film's composition, with solid C favoured; a dose converts or removes nearly all of the main solid within reach, so the amounts may depend on that assumed depth; the co-reactant by itself, from the clean face, goes on depositing its own metal"}}, "one_simulated_cycle": {"about": "Cycle 39 of rev-vdW-DF2's simulation at 400 °C, on each nm². Only the largest amounts are given.", "doses": [{"dose": "RhF6", "gases_given_off_less_taken_up": {"RhF6(g)": -0.15, "RhF5(g)": 0.15, "F2(g)": 0.056, "F(g)": 0.025}, "left_after_its_purge": {"F*": 14, "C2*": 1.3, "Al(CH3CH(CH2)CH3)3F*": 1.3, "Rh*": 0.53}, "change_in_solids": {}}, {"dose": "Al(CH3CH(CH2)CH3)3", "gases_given_off_less_taken_up": {"F(g)": 0.0091}, "left_after_its_purge": {"F*": 14, "C2*": 1.3, "Al(CH3CH(CH2)CH3)3F*": 1.3, "Rh*": 0.53}, "change_in_solids": {}}]}, "simulated_window_up_to_400_°C": {"rev-vdW-DF2": "none", "r²SCAN+rVV10": "none", "optB88-vdW": "none", "RPBE": "none", "agreement": "No functional has one.", "rev-vdW-DF2, if every adsorbate crowds every other": "none", "rev-vdW-DF2, if a metal atom can join or leave the film with one halogen, as at a kink": "none"}}